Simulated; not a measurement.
{"title": "NH₃ forming from NH₂ and a neighbouring NH, on bare β-Si₃N₄(0001) (after 3 HBr)", "sort": "an anion's removal by a neighbour's proton", "process": "chemical etching, by neutral molecules or atoms in a vacuum, with no ions, light or solvent", "equation": "*NH₂ + *NH → *N + NH₃(g)", "notation": "A star marks an atom that is bound to the rest of the solid, a dot a dangling bond, and (g) one molecule or atom in the gas.", "surface": "bare β-Si₃N₄(0001). The surface had already been through *Si + *N + HBr(g) → *Si–Br + *N–H. Then came *Si + *NH + HBr(g) → *Si–Br + *NH–H. Then came *Si + *N + HBr(g) → *Si–Br + *N–H. Each earlier step gave the lowest such product that a search found, whatever its barrier.", "series": [{"series": "An anion takes a neighbour's proton and leaves (the earlier steps: 3 × HBr)", "what_changes": "the surface and its site", "here": "bare β-Si₃N₄(0001); NH₂"}], "method": {"slab": "The slab was cut from the bulk crystal, with five atomic planes. Its lowest layers are held at the bulk's places, and their cut bonds are capped with H. Its top was annealed with the learned potential PET-MAD-S 1.6, and r²SCAN+rVV10 then chose among several forms. For this record DFT relaxed all but the 60 held atoms of the slab's 129 (Si₄₅N₆₀H₂₁Br₃), in a periodic cell of 13.16 by 13.16 Å at 120° (1.50 nm²) that is 22.5 Å high. The cell's sides and the held atoms' places were set beforehand, with our DFT code, another plane-wave PAW code.", "dft": "Plane-wave PAW DFT in VASP 6.6.1, with a cutoff of 500 eV, the Γ point alone, Gaussian smearing of 0.01 eV and a dipole correction. Each gas is one molecule in a box, at the same cutoff. The PAW datasets are VASP's Br_GW, H_GW, N_GW_new and Si, whose projectors are applied in real space on slabs. Structures were converged on r²SCAN+rVV10's own forces, to 0.03 eV/Å unless a doubt says otherwise, by our optimiser, in which a learned potential only chooses the next point. Each energy is then a single point from a fresh start, with its total moment held at a whole number. Where a closed shell on a slab had orbitals that polarise easily, or a narrow gap, a start with opposed moments was tried too, and a triplet if that won, if the gap was narrow or, in r²SCAN+rVV10, if one atom had filled and empty levels close together. A molecule with a small gap was tried at other total moments. Other methods began from r²SCAN+rVV10's moments, and on a slab kept an open shell's total. The lowest state is given, and that search can miss a lower one. The values in HSE06-D3(BJ), rev-vdW-DF2 and RPBE are such single points on r²SCAN+rVV10's structures, and not those methods' own minima or saddles. RPBE has no dispersion term, so can put a state that dispersion binds, as it does a large adsorbed molecule, far too high. Short launches in RPBE start each run, seed its spins, and print the charges of r²SCAN+rVV10's orbitals, which they then hold still. Their energies and forces, of which VASP can warn, aren't used. HSE06's exact exchange is on VASP's coarser grid (PRECFOCK = Fast), which by an estimate puts about 1% of such cases off by 0.02 to 0.05 eV, or over 10% of a small value.", "search": "Paths were searched with the potential PET-MAD (PET-MAD-S 1.6, learned from r²SCAN without spin), with D3(BJ) added. From 1 choice of reacting atoms it relaxed 95 poses with the bonds half made, tried to climb from 1 of them to saddles, and drove the bonds from 10 other starts, and found 11 paths, repeats included. 2 of the lowest paths were then tried in DFT. The record gives the lowest, preferring those without side reactions. Each saddle has a negative curvature in DFT, and was followed down on both sides. A lower path, or another reaction altogether, may exist. Beside those counts, a second search from 21 new starts, with another learned potential, offered DFT one further path. The lowest product was also sought by a second search, from new starts.", "zero_point_terms": "They are harmonic, from the vibrations of 15 atoms at and around the reacting bonds, with all the others held. DFT's are from central differences of 0.03 Å, which soften the turning of an X–H, so that a free H₂'s or HF's reads up to about 200i cm⁻¹. "}, "known_errors": ["This sort of step hasn't been checked against measurements. Where 17 saddles from the same search were set against experiments, mostly for small molecules on silicon and metals, r²SCAN+rVV10's energy from the gas was off by 0.38 eV on average (70% of their mean size), and too low in 16. These checks, and any counts of repeated searches, are from calculations in our DFT code, another code. The quickest 26 of 28 steps that were searched afresh in both codes had the same sort of outcome, though in one a search found only a part of the path. Their r²SCAN+rVV10 barriers and other energies differed by a mean 0.018 eV (under 2%), and by at most 0.05 eV but for two reaction energies (0.13 and 0.28 eV), whose searches probably found different products. The other 2 weren't compared.", "In a random 44 steps with a whole barrier, a harder search from another seed moved that by a mean 0.04 eV (3%), and lowered no highest saddle by over 0.05 eV, but in two it found only a barrier 0.3 or 0.5 eV (5 or 48%) higher. Of eight with a partial or stray path, it lowered one by 1.05 eV (75% of those barriers' mean). Of 11 with no barrier, it gave a saddle in one. ", "Energies are electronic ones, extrapolated to no smearing, with no zero-point, thermal or entropy terms and no spin–orbit coupling. They hold for this slab and coverage, and the slab's size wasn't varied for this case.", "A surface that earlier steps prepared may not be in its lowest form. "], "doubts": ["This is the cleaved face, whose threefold Si and twofold N atoms have states in the gap. The crystal's own narrow channels run straight through the slab, to its held back."], "reacting_bonds": {"mechanism_searched": "A proton moves from NH to NH₂, which leaves as NH₃.", "site_and_mechanism": "directly", "bonds_to_form": ["N97–H129"], "bonds_to_break": ["N95–H129"], "bonds_free_to_break_or_stay": ["N97–Si70", "N97–Si86"]}, "outcome": "One saddle was found on the path. The step's largest rise is from the path's end to the products apart.", "values": [{"quantity": "barrier", "definition": "The energy of the saddle less that of the surface before the step.", "eV": {"r²SCAN+rVV10": 1.07, "HSE06-D3(BJ)": 1.07, "rev-vdW-DF2": 1.09, "RPBE": 1.09}, "agreement": "The slab's 3 methods with dispersion span 0.02 eV, or 2% of r²SCAN+rVV10's value.", "zero_point_term_to_add_eV": {"r²SCAN+rVV10": -0.11}}, {"quantity": "reverse barrier", "definition": "The energy of the saddle less that of the path's end.", "eV": {"r²SCAN+rVV10": 1.45, "HSE06-D3(BJ)": 1.49, "rev-vdW-DF2": 1.35, "RPBE": 1.35}, "agreement": "The slab's 3 methods with dispersion span 0.14 eV, or 10% of r²SCAN+rVV10's value.", "zero_point_term_to_add_eV": {"r²SCAN+rVV10": -0.14}}, {"quantity": "largest rise", "definition": "Each method's own largest rise from one state to a later one, between the reactants and the products, among the states that it calculated. In r²SCAN+rVV10 it's from the path's end to the products apart.", "eV": {"r²SCAN+rVV10": 2.11, "HSE06-D3(BJ)": 2.19, "rev-vdW-DF2": 1.83, "RPBE": 1.09}, "agreement": "The slab's 3 methods with dispersion span 0.36 eV, or 17% of r²SCAN+rVV10's value.", "zero_point_term_to_add_eV": {"r²SCAN+rVV10": -0.16}}, {"quantity": "reaction energy", "definition": "The energy of the products apart less that of the surface before the step. It's negative where the step releases energy. The surface after was relaxed from this path's end, and may not be in its lowest form.", "eV": {"r²SCAN+rVV10": 1.73, "HSE06-D3(BJ)": 1.77, "rev-vdW-DF2": 1.57, "RPBE": 0.83}, "agreement": "The slab's 3 methods with dispersion agree on the sign, and span 0.20 eV, or 12% of r²SCAN+rVV10's value. RPBE, without dispersion, has the same sign as r²SCAN+rVV10.", "zero_point_term_to_add_eV": {"r²SCAN+rVV10": -0.13}}, {"quantity": "reaction energy before anything leaves", "definition": "The energy of the path's end less that of the surface before the step.", "eV": {"r²SCAN+rVV10": -0.37, "HSE06-D3(BJ)": -0.42, "rev-vdW-DF2": -0.26, "RPBE": -0.26}, "agreement": "The slab's 3 methods with dispersion agree on the sign, and span 0.16 eV, or 43% of r²SCAN+rVV10's value. RPBE, without dispersion, has the same sign as r²SCAN+rVV10.", "zero_point_term_to_add_eV": {"r²SCAN+rVV10": 0.03}}, {"quantity": "desorption energy of what leaves", "definition": "The energy of the products apart less that of the path's end. It includes the surface's relaxation afterwards, and no barrier to it was searched for.", "eV": {"r²SCAN+rVV10": 2.11, "HSE06-D3(BJ)": 2.19, "rev-vdW-DF2": 1.83, "RPBE": 1.09}, "agreement": "The slab's 3 methods with dispersion agree on the sign, and span 0.36 eV, or 17% of r²SCAN+rVV10's value. RPBE, without dispersion, has the same sign as r²SCAN+rVV10.", "zero_point_term_to_add_eV": {"r²SCAN+rVV10": -0.16}}], "rate_constants": {"about": "log₁₀ of rates in s⁻¹ over one saddle at one site, by harmonic transition-state theory. Each takes its method's energies, and r²SCAN+rVV10's quantum vibrations of the atoms that the zero-point terms cover, with those under 50 cm⁻¹ raised to that. The spread is that of the methods with dispersion. It isn't the whole error, since tunnelling, other paths, anharmonic motion and the other atoms' entropy are left out. None is given where a barrier is too low for the theory, or from a molecule that the method binds by under 3kT. They haven't been checked against measurements, and aren't rates of growth or etching.", "tables": [{"of": "From the surface before the step over the saddle. The products lie above this saddle, so the whole step can be far slower.", "rates": [{"celsius": 25, "log10_per_second": {"r²SCAN+rVV10": -3.5, "HSE06-D3(BJ)": -3.5, "rev-vdW-DF2": -3.8, "RPBE": -3.8}, "spread_in_decades": 0.3}, {"celsius": 250, "log10_per_second": {"r²SCAN+rVV10": 3.7, "HSE06-D3(BJ)": 3.7, "rev-vdW-DF2": 3.5, "RPBE": 3.5}, "spread_in_decades": 0.2}, {"celsius": 600, "log10_per_second": {"r²SCAN+rVV10": 7.5, "HSE06-D3(BJ)": 7.5, "rev-vdW-DF2": 7.4, "RPBE": 7.4}, "spread_in_decades": 0.1}]}, {"of": "Backwards from the path's end over the saddle.", "rates": [{"celsius": 25, "log10_per_second": {"r²SCAN+rVV10": -9.4, "HSE06-D3(BJ)": -10.1, "rev-vdW-DF2": -7.7, "RPBE": -7.8}, "spread_in_decades": 2.4}, {"celsius": 250, "log10_per_second": {"r²SCAN+rVV10": 0.3, "HSE06-D3(BJ)": -0.1, "rev-vdW-DF2": 1.2, "RPBE": 1.2}, "spread_in_decades": 1.3}, {"celsius": 600, "log10_per_second": {"r²SCAN+rVV10": 5.5, "HSE06-D3(BJ)": 5.2, "rev-vdW-DF2": 6.1, "RPBE": 6.0}, "spread_in_decades": 0.9}]}]}, "notes": ["A separate search over sites and conformers found no product of this equation alone that lies more than 0.05 eV below this path's."], "states": {"about": "All of these are r²SCAN+rVV10's, unless a key names another method. An atom's number is its place in the cell, and a bonded neighbour is any atom within about 1.3 times the sum of the covalent radii, which at a saddle can be a mere contact. Energies count from the surface before the step, with any arriving gas far away. An imaginary wavenumber is from DFT's curvature along a direction that the optimiser's model gave, so its size is roughly a lower limit. Stiff vibrations are the harmonic ones above 1300 cm⁻¹, of the atoms around the reacting bonds alone. A slab's gap and edges are those of the whole thin slab at its k-points, surface states and underside included, so they aren't the material's own. Where a molecule has no bound empty level, its LUMO is a state of its box. The dipole is the whole cell's, and is positive where its positive end is on top. Bader's charges are from VASP's smooth valence density, in basins that critic2 found, and in tests lay up to 0.23 e from those of our DFT code (about 6% of Si's, and 10% of H's). ", "in_order": [{"state": "the surface before the step", "is": "a minimum", "energy_eV": 0.0, "lengths_Å": {"N97–H129": 3.1, "N95–H129": 1.03, "N97–Si70": 1.81, "N97–Si86": 2.22}, "stiff_vibrations_per_cm": [1554, 3339, 3363, 3424], "bonded_neighbours_Å": {"Si70": "N73 1.71, N84 1.72, N55 1.74, N97 1.81", "Si86": "N80 1.72, N101 1.84, N95 1.86, N97 2.22, Br124 2.23", "N95": "H129 1.03, Si92 1.77, Si86 1.86, Si89 1.90", "N97": "H125 1.02, H127 1.03, Si70 1.81, Si86 2.22", "H129": "N95 1.03"}, "bader_charges_e": {"Si70": 3.08, "Si86": 2.94, "N95": -2.07, "N97": -1.66, "H129": 0.51}, "gap_eV": {"r²SCAN+rVV10": 2.44, "HSE06-D3(BJ)": 3.31}, "band_edges_from_the_vacuum_eV": {"r²SCAN+rVV10": {"highest_filled": -5.95, "lowest_empty": -3.51}, "HSE06-D3(BJ)": {"highest_filled": -6.49, "lowest_empty": -3.19}}, "dipole_e_Å": -1.06}, {"state": "the path's start", "is": "a minimum", "energy_eV": 0.0, "lengths_Å": {"N97–H129": 3.1, "N95–H129": 1.03, "N97–Si70": 1.81, "N97–Si86": 2.21}}, {"state": "the saddle", "is": "a saddle", "energy_eV": 1.07, "lengths_Å": {"N97–H129": 1.72, "N95–H129": 1.12, "N97–Si70": 1.77, "N97–Si86": 2.9}, "angles_deg": {"N95–H129–N97": 144, "Si70–N97–H129": 135, "Si86–N97–H129": 44}, "imaginary_wavenumber_per_cm": 833, "stiff_vibrations_per_cm": [1401, 1555, 2143, 3392, 3447], "bonded_neighbours_Å": {"Si70": "N73 1.71, N84 1.73, N55 1.76, N97 1.77", "Si86": "N80 1.70, N101 1.72, N95 1.81, Br124 2.20", "N95": "H129 1.12, Si92 1.73, Si86 1.81, Si89 1.95", "N97": "H127 1.02, H125 1.02, Si70 1.77", "H129": "N95 1.12"}, "bader_charges_e": {"Si70": 3.09, "Si86": 2.96, "N95": -2.17, "N97": -1.64, "H129": 0.52}, "gap_eV": {"r²SCAN+rVV10": 2.6, "HSE06-D3(BJ)": 3.49}, "dipole_e_Å": -1.12}, {"state": "the path's end", "is": "a minimum", "energy_eV": -0.37, "lengths_Å": {"N97–H129": 1.02, "N95–H129": 2.09, "N97–Si70": 1.82, "N97–Si86": 2.99}, "stiff_vibrations_per_cm": [1377, 1571, 1629, 3168, 3348, 3425], "bonded_neighbours_Å": {"Si70": "N73 1.69, N84 1.70, N55 1.73, N97 1.82", "Si86": "N101 1.73, N80 1.73, N95 1.74, Br124 2.21", "N95": "Si92 1.68, Si86 1.74, Si89 1.81", "N97": "H129 1.02, H127 1.03, H125 1.04, Si70 1.82", "H129": "N97 1.02"}, "bader_charges_e": {"Si70": 3.09, "Si86": 2.96, "N95": -2.3, "N97": -1.56, "H129": 0.49}, "gap_eV": {"r²SCAN+rVV10": 2.66, "HSE06-D3(BJ)": 3.55}, "dipole_e_Å": -1.18}, {"state": "the surface after the step", "is": "a minimum", "bonded_neighbours_Å": {"Si70": "N73 1.65, N84 1.66, N55 1.70", "Si86": "N95 1.73, N80 1.74, N101 1.76, Br124 2.18", "N95": "Si92 1.67, Si86 1.73, Si89 1.79"}, "bader_charges_e": {"Si70": 2.91, "Si86": 2.97, "N95": -2.29}, "gap_eV": {"r²SCAN+rVV10": 2.09, "HSE06-D3(BJ)": 2.97}, "band_edges_from_the_vacuum_eV": {"r²SCAN+rVV10": {"highest_filled": -6.31, "lowest_empty": -4.22}, "HSE06-D3(BJ)": {"highest_filled": -6.86, "lowest_empty": -3.89}}, "dipole_e_Å": -1.39}, {"state": "the leaving gas", "is": "a molecule of NH₃", "lengths_Å": {"N97–H129": 1.01}, "stiff_vibrations_per_cm": [1662, 1662, 3443, 3565, 3565], "bonded_neighbours_Å": {"N97": "H129 1.01, H125 1.01, H127 1.01", "H129": "N97 1.01"}, "bader_charges_e": {"N97": -1.2, "H129": 0.39}, "homo_lumo_gap_eV": {"r²SCAN+rVV10": 6.21, "HSE06-D3(BJ)": 6.76}}]}, "structures": {"about": "Positions in Å of the reacting groups and the atoms that hold them, with the vacuum along +z. The minima and saddles are r²SCAN+rVV10's. The slab is periodic in its plane, so two bonded atoms may be printed a cell apart.", "the path's start": "N55 -0.21 9.99 10.10; Si70 -1.15 10.01 11.56; N73 -2.16 11.39 11.66; N80 1.99 8.90 11.51; N84 -2.19 8.63 11.61; Si86 2.23 9.77 12.98; Si89 4.08 11.65 13.05; Si92 1.36 12.99 12.73; N95 2.21 11.59 13.39; N97 0.03 9.92 12.93; N101 4.05 9.99 12.80; Br124 2.05 8.93 15.04; H125 -0.35 10.48 13.70; H127 -0.08 8.97 13.30; H129 2.15 11.61 14.42", "the saddle": "N55 -0.21 9.97 10.13; Si70 -1.20 10.03 11.58; N73 -2.20 11.42 11.60; N80 2.01 8.92 11.57; N84 -2.19 8.62 11.63; Si86 2.60 9.66 12.98; Si89 4.06 11.69 13.10; Si92 1.41 12.87 12.65; N95 2.13 11.40 13.22; N97 -0.27 10.14 13.09; N101 4.28 10.01 12.86; Br124 2.13 8.84 14.97; H125 -0.93 10.51 13.77; H127 -0.05 9.22 13.46; H129 1.16 10.98 13.58", "the path's end": "N55 -0.21 9.96 10.12; Si70 -1.28 10.01 11.48; N73 -2.21 11.42 11.61; N80 2.00 8.97 11.62; N84 -2.24 8.61 11.61; Si86 2.61 9.75 13.03; Si89 4.07 11.71 13.07; Si92 1.46 12.85 12.74; N95 2.29 11.46 13.19; N97 -0.37 9.96 13.05; N101 4.32 10.01 12.88; Br124 2.04 8.88 14.97; H125 -1.05 10.06 13.82; H127 0.09 9.06 13.23; H129 0.34 10.69 13.16"}, "run_times": ["search for the lowest product with the learned potential PET-MAD and D3(BJ), 4 runs (125 to 129 atoms): 366 to 498 s each on 16 vCPUs (AMD EPYC).", "r²SCAN+rVV10 relaxation in VASP, with the learned potential PET-MAD choosing the steps, 2 runs (123 to 125 atoms): 461 to 950 s each on 16 vCPUs (AMD EPYC).", "r²SCAN+rVV10 single point in VASP, after a rough start in RPBE, 18 runs (123 to 129 atoms): 222 to 3,672 s each on 32 vCPUs (AMD EPYC, Intel Xeon).", "r²SCAN+rVV10 relaxation of a molecule in VASP, with the learned potential PET-MAD choosing the steps, 3 runs (2 to 4 atoms): 61 to 110 s each on 8 vCPUs (AMD EPYC).", "r²SCAN+rVV10 single point of a molecule in VASP, after a rough start in RPBE, 3 runs (2 to 4 atoms): 95 to 124 s each on 8 vCPUs (AMD EPYC, Intel Xeon).", "r²SCAN+rVV10 relaxation in VASP, with the learned potential PET-MAD choosing the steps, 12 runs (125 to 129 atoms): 255 to 555 s each on 32 vCPUs (AMD EPYC, Intel Xeon).", "relaxations with the learned potential PET-MAD and D3(BJ) (129 atoms): 435 s on 8 vCPUs (AMD EPYC).", "search for the step's paths with the learned potential PET-MAD and D3(BJ) (129 atoms): 1,179 s on 16 vCPUs (AMD EPYC).", "starts for a second search with the learned potential PET-MAD and D3(BJ) (129 atoms): 433 s on 8 vCPUs (AMD EPYC).", "searches for saddles and their ends with a learned potential, and not DFT (129 atoms): 17 s on one shared H100.", "single points on a second search's paths with the learned potential PET-MAD and D3(BJ) (129 atoms): 56 s on 4 vCPUs (Intel Xeon).", "r²SCAN+rVV10 search for saddles and their ends in VASP, with the learned potential PET-MAD choosing the steps (129 atoms): 2,776 s on 32 vCPUs (AMD EPYC).", "first guesses at the step's saddles with the learned potential PET-MAD and D3(BJ) (129 atoms): 511 s on 16 vCPUs (AMD EPYC).", "relaxations with a learned potential, and not DFT (125 atoms): 8 s on one shared H100.", "checks of the proposed structures with the learned potential PET-MAD and D3(BJ) (129 atoms): 55 s on 8 vCPUs (Intel Xeon).", "rev-vdW-DF2 single point of a molecule in VASP, after a rough start in RPBE (4 atoms): 33 s on 8 vCPUs (AMD EPYC).", "RPBE single point of a molecule in VASP, after a rough start in RPBE (4 atoms): 18 s on 8 vCPUs (AMD EPYC).", "HSE06-D3(BJ) single point of a molecule in VASP, after a rough start in RPBE (4 atoms): 27 s on 8 vCPUs (AMD EPYC).", "rev-vdW-DF2 single point in VASP, after a rough start in RPBE, 4 runs (125 to 129 atoms): 174 to 231 s each on 16 vCPUs (AMD EPYC).", "RPBE single point in VASP, after a rough start in RPBE, 4 runs (125 to 129 atoms): 173 to 223 s each on 16 vCPUs (AMD EPYC, Intel Xeon).", "HSE06-D3(BJ) single point in VASP, after a rough start in RPBE, 4 runs (125 to 129 atoms): 331 to 578 s each on 32 vCPUs (AMD EPYC).", "r²SCAN+rVV10 force constants by finite differences in VASP, 4 runs (125 to 129 atoms): 4,153 to 9,391 s each on 32 vCPUs (AMD EPYC).", "r²SCAN+rVV10 force constants by finite differences in VASP (4 atoms): 451 s on 8 vCPUs (AMD EPYC)."]}